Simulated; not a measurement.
{"formula": "Ag3Zn2In2", "space_group": "P-1", "property": "electric field gradients and quadrupole couplings", "method": {"name": "r²SCAN", "program": "dft", "known_error": "In our tests on 74 crystals, 83 quadrupole couplings of various elements lay typically 10% from the measured ones, and within 25% four times in five, though small ones can be far off."}, "notes": ["The gradients are for atoms at rest. Vzz is the tensor's principal value of largest size. A coupling is the size of eQVzz/h, for the isotope's tabulated quadrupole moment Q (Stone, IAEA, INDC(NDS)-0833, 2021). A site's number counts its element's sites in the structure's order.", "Spin–orbit coupling is left out, which can move the gradients at and beside In. In our tests it moved some heavy elements' by next to nothing, and Bi's in Bi₂Se₃ by over half."], "caution": "Some of these results are doubtful; see the notes after them.", "values": {"sites": {"Ag1": {"Vzz_1e21_V_per_m2": 6.07, "asymmetry": 0.49}, "Ag2": {"Vzz_1e21_V_per_m2": 4.72, "asymmetry": 0.55}, "Zn": {"Vzz_1e21_V_per_m2": 3.16, "asymmetry": 0.41, "isotope": "67Zn", "quadrupole_coupling_size_MHz": 9.33, "highest_NQR_line_MHz": 2.72}, "In": {"Vzz_1e21_V_per_m2": 13.0, "asymmetry": 0.36, "Vzz_axis": "at 84° to its shortest bond (to Zn)", "isotope": "115In", "quadrupole_coupling_size_MHz": 242, "highest_NQR_line_MHz": 40.0}}}, "structure": {"cell": {"a": 4.745, "b": 4.966, "c": 6.03, "alpha": 89.63, "beta": 102.18, "gamma": 108.57}, "sites": [["Ag", "1a", 0, 0, 0], ["Ag", "2i", 0.2465, 0.5698, 0.2088], ["Zn", "2i", 0.1474, 0.2514, 0.5933], ["In", "2i", 0.3941, 0.8194, 0.7443]], "relaxed_in": "r²SCAN", "starting_structure": "a calculated one from the Alexandria database"}, "ground_state": {"method": "r²SCAN", "program": "dft", "energy_above_hull_meV_per_atom": 92, "magnetic_order": "none"}, "notes_on_the_results": {"notes": ["By Löwdin's projections, In's p orbital along the axis of Vzz holds 0.78 electrons, and the two across it 1.02 each on average. These counts move charge from anions to cations, so they compare only between sites with like neighbours, and to about 0.03 electron. In our tests such counts followed large changes of a gradient, but not always those of about 10%.", "At Ag1, Ag2 and Zn, a coarser mesh of k-points may change the gradient by up to a quarter, or by 0.04 × 10²¹ V/m² where it is small.", "The remaining notes are on the crystal's structure and ground state.", "Started from a learned potential's guess instead, DFT relaxes the crystal into another form, with space group P-1 and 19.07 Å³ per atom, which is 11 meV per atom lower, and which the energy above the hull doesn't count."]}, "run_times": {"this_property": ["r²SCAN single point with electric field gradients, 2 runs (7 atoms): 55 s (1,536 k-points) and 78 s (3,240 k-points) on 16 vCPUs (Intel Xeon).", "r²SCAN single point (7 atoms, 756 k-points): 15 s on 16 vCPUs (AMD EPYC).", "Together these used 39 vCPU-minutes."]}}